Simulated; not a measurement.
{"formula": "C24H27N3O8SZn", "space_group": "P1", "property": "relaxed structure and formation energy", "method": {"name": "r²SCAN+rVV10", "program": "dft", "known_error": "On molecular and organic crystals with hydrogen in our tests, none with a Hubbard U, it put 14 formation energies 0.1 eV per atom below their measured enthalpies, and made volumes 5% too small, on average. Its competing phases and elements may have used one too. Put on one zero, their energies agreed within 0.13 meV per atom in nine of ten, but about one magnetic run in fifty ended in another state."}, "notes": ["DFT took every step of the relaxation. No distortion of lower symmetry was looked for, except any that an order of spins or orbitals brings, so the crystal may be unstable against one.", "The hull is built from a list of measured and predicted phases of these elements, in the same method. Most of those were relaxed by a learned potential and then loosely by DFT, which in a few left the potential's cell as it was.", "The formation energy leaves out zero-point energy, which matters with so much hydrogen, and in our tests those of compounds rich in N–H bonds lay 0.06 to 0.19 eV per atom below their measured enthalpies.", "An organic compound can lie far above the hull and still keep, since its bonds change only over high barriers.", "The groups are judged by their atoms' distances, and leave out bonds to metals.", "A label such as N1 counts that element's sites, in the structure's order.", "The formation energy is relative to N₂ molecules, H₂ molecules, hcp Zn, graphite, O₂ molecules and orthorhombic S₈.", "Our list of phases has no other structure of this formula, so none was compared.", "The gap in r²SCAN+rVV10 is typically 20 to 30% too narrow, by our tests."], "values": {"formation_energy_eV_per_atom": -0.324, "energy_above_hull_meV_per_atom": 188, "cohesive_energy_eV_per_atom": 4.86, "band_gap_eV": 2.72, "gap_is_direct": false, "least_direct_gap_eV": 2.79, "density_g_per_cm3": 1.66, "volume_Å3_per_atom": 9.11, "magnetic_order": "none", "covalent_groups_of_non_metals_per_formula_unit": {"C12H10N2": 1, "C12H13NO6S": 1, "H2O": 2}, "dimensions_of_bonding": 1, "is_polar": true, "nearest_neighbours_Å": {"H–O": 0.98, "N–H": 1.02, "H–C": 1.08, "C–O": 1.25, "C–C": 1.34, "N–C": 1.34, "O–S": 1.44, "Zn–O": 2.04}, "neighbours": {"N1 and N2": "2 C at 1.34 Å (118° apart) and 1 Zn at 2.13 to 2.16 Å", "N3": "1 H at 1.02 Å, 1 C at 1.46 Å and 1 S at 1.61 Å (C–N–S 121°)", "H1, H5, H17 and H18": "1 O at 0.98 to 1.01 Å, facing 1 O at 1.56 to 1.73 Å (O–H···O 166 to 174°)", "H2, H3, H4, H6, H7, H8, H9, H10, H11, H12, H13, H14, H15, H16, H19, H21, H22, H23, H24, H25, H26 and H27": "1 C at 1.08 to 1.10 Å", "H20": "1 N at 1.02 Å, facing 1 O at 2.01 Å (N–H···O 172°)", "Zn": "4 O (2 at 2.04, 1 at 2.17 and 1 at 2.27 Å) and 2 N at 2.13 and 2.16 Å [ZnO₄N₂ octahedron, uneven bonds, angles 59 to 107°]", "C1, C13 and C24": "3 C at 1.39 to 1.50 Å", "C2, C3, C7, C8, C11, C17, C18, C19, C22 and C23": "1 H at 1.08 to 1.09 Å and 2 C at 1.34 to 1.45 Å (C–C–C 119 to 126°)", "C4, C5, C20 and C21": "1 H at 1.08 to 1.09 Å, 1 N at 1.34 Å and 1 C at 1.38 Å (N–C–C 122 to 123°)", "C6 and C16": "2 O at 1.25 to 1.27 Å (121 to 125° apart) and 1 C at 1.52 Å", "C9": "1 H at 1.09 Å, 1 N at 1.46 Å and 2 C at 1.52 and 1.53 Å", "C10 and C14": "2 H at 1.09 to 1.10 Å (107 to 108° apart) and 2 C at 1.52 to 1.53 Å (C–C–C 113 to 114°)", "C12": "3 H at 1.09 Å and 1 C at 1.50 Å", "C15": "2 C at 1.39 Å (121° apart) and 1 S at 1.77 Å", "O1 and O3": "1 C at 1.26 to 1.27 Å and 1 Zn at 2.17 to 2.27 Å (C–O–Zn 87 to 92°)", "O2 and O6": "2 H at 0.98 to 1.01 Å (104 to 105° apart) and 1 Zn at 2.04 Å", "O4 and O7": "1 C at 1.25 to 1.27 Å", "O5 and O8": "1 S at 1.44 to 1.45 Å", "S": "2 O at 1.44 and 1.45 Å (120° apart), 1 N at 1.61 Å and 1 C at 1.77 Å"}, "lowest_mixture_of_other_formulas": [{"formula": "C", "share_of_atoms": 0.367}, {"formula": "NH3·H2O", "space_group": "Pbca", "share_of_atoms": 0.328, "formation_energy_eV_per_atom": -0.675}, {"formula": "H2O", "space_group": "R-3", "share_of_atoms": 0.234, "formation_energy_eV_per_atom": -1.067, "structure_is_from": "the Materials Project"}, {"formula": "CH4", "space_group": "I-43m", "share_of_atoms": 0.039, "formation_energy_eV_per_atom": -0.258, "structure_is_from": "the Materials Project"}, {"formula": "ZnS", "space_group": "F-43m", "share_of_atoms": 0.031, "formation_energy_eV_per_atom": -0.973, "structure_is_from": "the Materials Project"}], "energy_above_that_mixture_meV_per_atom": 188}, "structure": {"cell": {"a": 5.695, "b": 9.082, "c": 11.411, "alpha": 82.53, "beta": 85.12, "gamma": 89.68}, "sites": [["N", "1a", -0.0046, -0.0044, 0.0053], ["N", "1a", 0.0595, 0.7015, 0.3264], ["N", "1a", 0.5926, 0.6242, 0.9291], ["H", "1a", 0.0057, 0.1198, 0.2435], ["H", "1a", 0.1849, 1.0017, 0.6446], ["H", "1a", 0.2072, 0.3679, 0.0825], ["H", "1a", 0.2632, 0.3972, 0.6757], ["H", "1a", 0.2752, 0.083, 0.2228], ["H", "1a", 0.2564, 0.551, 0.9068], ["H", "1a", 0.4283, 0.2398, 0.5185], ["H", "1a", 0.3074, 0.2642, 0.8304], ["H", "1a", 0.3134, 0.098, 0.0181], ["H", "1a", 0.2707, 0.7804, 0.7823], ["H", "1a", 0.3731, 0.7865, 0.3685], ["H", "1a", 0.412, 0.5978, 0.5437], ["H", "1a", 0.3171, 0.1326, 0.4185], ["H", "1a", 0.4649, 0.3398, -0.009], ["H", "1a", 0.4271, 0.4337, 0.2367], ["H", "1a", 0.6205, 0.1811, 0.4029], ["H", "1a", 0.572, 0.8251, 0.1708], ["H", "1a", 0.6332, 0.9836, 0.203], ["H", "1a", 0.6742, 0.495, 0.1394], ["H", "1a", 0.7235, 0.6367, 0.983], ["H", "1a", 0.6433, 0.0644, 0.7832], ["H", "1a", 0.6748, 0.908, 0.9751], ["H", "1a", 0.8753, 0.9858, 0.4653], ["H", "1a", 0.7949, 0.2558, 0.6326], ["H", "1a", 0.7512, 0.5992, 0.2985], ["H", "1a", 0.7625, 0.4034, 0.4679], ["H", "1a", 0.9658, 0.7651, 0.6055], ["Zn", "1a", 0.025, 0.8597, 0.1737], ["C", "1a", 0.0896, 0.4831, 0.5228], ["C", "1a", 0.1098, 0.379, 0.6292], ["C", "1a", 0.163, 0.1869, 0.8578], ["C", "1a", 0.1674, 0.0938, 0.9633], ["C", "1a", 0.2417, 0.6996, 0.3937], ["C", "1a", 0.2311, 0.6737, 0.0516], ["C", "1a", 0.2634, 0.5934, 0.4908], ["C", "1a", 0.3562, 0.95, 0.6359], ["C", "1a", 0.3624, 0.5647, 0.9798], ["C", "1a", 0.3836, 0.4116, 0.0525], ["C", "1a", 0.4046, 0.8258, 0.7141], ["C", "1a", 0.471, 0.1485, 0.4667], ["C", "1a", 0.5246, 0.0108, 0.5466], ["C", "1a", 0.5353, 0.4108, 0.1567], ["C", "1a", 0.6263, 0.7609, 0.7026], ["C", "1a", 0.6563, 0.2631, 0.1867], ["C", "1a", 0.7434, 0.9418, 0.5353], ["C", "1a", 0.7949, 0.8173, 0.6131], ["C", "1a", 0.7948, 0.0763, 0.8327], ["C", "1a", 0.8122, 0.988, 0.94], ["C", "1a", 0.8948, 0.595, 0.3551], ["C", "1a", 0.9023, 0.4855, 0.4507], ["C", "1a", 0.9529, 0.273, 0.6762], ["C", "1a", 0.9724, 0.1798, 0.7885], ["O", "1a", 0.0108, 0.6631, 0.0698], ["O", "1a", 0.1228, 0.0355, 0.253], ["O", "1a", 0.3455, 0.7719, 0.0933], ["O", "1a", 0.5472, 0.1463, 0.171], ["O", "1a", 0.5684, 0.4782, 0.76], ["O", "1a", 0.6726, 0.8747, 0.2191], ["O", "1a", 0.8548, 0.2642, 0.226], ["O", "1a", 0.9483, 0.5938, 0.796], ["S", "1a", 0.6953, 0.5994, 0.7968]], "relaxed_in": "r²SCAN+rVV10", "before_relaxation": {"source": "a measured one from the Crystallography Open Database", "space_group": "P1", "cell": {"a": 5.737, "b": 9.22, "c": 11.957, "alpha": 79.34, "beta": 85.96, "gamma": 88.69}, "sites": [["N", "1a", 0, 0, 0], ["N", "1a", 0.0818, 0.6928, 0.3179], ["N", "1a", 0.5905, 0.6209, 0.9337], ["H", "1a", 0.0216, 0.0898, 0.2308], ["H", "1a", 0.1977, 0.9964, 0.6521], ["H", "1a", 0.2271, 0.3799, 0.0886], ["H", "1a", 0.2471, 0.3988, 0.6726], ["H", "1a", 0.255, 0.0558, 0.2107], ["H", "1a", 0.2655, 0.5566, 0.9221], ["H", "1a", 0.2719, 0.1685, 0.4865], ["H", "1a", 0.279, 0.2641, 0.8349], ["H", "1a", 0.2918, 0.1038, 0.005], ["H", "1a", 0.2937, 0.7947, 0.7876], ["H", "1a", 0.3322, 0.7876, 0.3774], ["H", "1a", 0.367, 0.6192, 0.542], ["H", "1a", 0.4267, 0.1066, 0.3923], ["H", "1a", 0.4404, 0.344, 0.0088], ["H", "1a", 0.4489, 0.4269, 0.2204], ["H", "1a", 0.5363, 0.2111, 0.4636], ["H", "1a", 0.6094, 0.8198, 0.1684], ["H", "1a", 0.6418, 0.9563, 0.1959], ["H", "1a", 0.6622, 0.474, 0.1331], ["H", "1a", 0.6754, 0.6667, 0.9722], ["H", "1a", 0.686, 0.0768, 0.7857], ["H", "1a", 0.7073, 0.9266, 0.9588], ["H", "1a", 0.8076, 0.9654, 0.4807], ["H", "1a", 0.8418, 0.2718, 0.635], ["H", "1a", 0.8432, 0.5614, 0.2892], ["H", "1a", 0.8535, 0.392, 0.4527], ["H", "1a", 0.905, 0.7632, 0.6124], ["Zn", "1a", 0.0315, 0.8522, 0.1643], ["C", "1a", 0.1051, 0.4876, 0.5208], ["C", "1a", 0.1193, 0.3881, 0.6312], ["C", "1a", 0.1607, 0.1955, 0.8578], ["C", "1a", 0.1662, 0.0993, 0.9607], ["C", "1a", 0.2336, 0.7067, 0.3927], ["C", "1a", 0.2406, 0.6752, 0.051], ["C", "1a", 0.2533, 0.6065, 0.493], ["C", "1a", 0.3418, 0.9499, 0.6441], ["C", "1a", 0.3624, 0.5652, 0.9849], ["C", "1a", 0.3822, 0.4119, 0.0576], ["C", "1a", 0.3985, 0.8289, 0.7259], ["C", "1a", 0.4254, 0.134, 0.466], ["C", "1a", 0.4899, 0.0019, 0.5531], ["C", "1a", 0.5394, 0.4017, 0.1549], ["C", "1a", 0.6117, 0.7609, 0.7141], ["C", "1a", 0.6504, 0.251, 0.1896], ["C", "1a", 0.703, 0.9311, 0.5424], ["C", "1a", 0.7623, 0.8109, 0.6216], ["C", "1a", 0.8109, 0.0856, 0.8294], ["C", "1a", 0.8252, 0.9948, 0.9336], ["C", "1a", 0.9478, 0.5752, 0.3422], ["C", "1a", 0.9532, 0.4723, 0.4404], ["C", "1a", 0.9673, 0.285, 0.6772], ["C", "1a", 0.98, 0.1897, 0.789], ["O", "1a", 0.0228, 0.6662, 0.0702], ["O", "1a", 0.1237, 0.021, 0.2396], ["O", "1a", 0.3578, 0.7684, 0.0868], ["O", "1a", 0.5452, 0.1399, 0.1714], ["O", "1a", 0.5638, 0.4809, 0.7786], ["O", "1a", 0.6859, 0.8664, 0.2085], ["O", "1a", 0.8392, 0.2449, 0.2353], ["O", "1a", 0.9369, 0.5939, 0.8079], ["S", "1a", 0.6868, 0.5994, 0.8093]]}}, "measured": ["The calculation began from the structure of COD 4343167 (Wen et al., Inorganic chemistry, 2015, doi:10.1021/acs.inorgchem.5b00130)."], "notes_on_the_results": {"notes": ["Its volume ends 6% smaller than in the measured structure from which it began. The calculation leaves out thermal and zero-point expansion.", "The strongest bonds, judged by their lengths, form chains, and the shortest contact between those is H–O at 1.56 Å. Between atoms other than H it is O–O at 2.57 Å.", "No moments survive from a start with parallel spins.", "The band gap is indirect, from the zone-boundary point k = (0, 0.5, 0.5) to the zone-boundary point k = (0.5, −0.5, 0). The least direct gap lies at the zone-boundary point k = (0.5, 0, 0). Here k is in the reciprocal axes of the conventional cell."]}, "run_times": {"relaxation_and_ground_state": ["The learned potential PET-MAD, first guess at the structure, which DFT may not use (64 atoms): 73 s on 4 vCPUs (AMD EPYC).", "r²SCAN+rVV10 single point, 2 runs (64 atoms, 16 k-points, spin-polarised): 21 to 23 s each on 16 vCPUs (AMD EPYC).", "r²SCAN+rVV10 relaxation, 6 runs (64 atoms): from 16 s (16 k-points, 2 steps) to 81 s (16 k-points, 17 steps) on 16 vCPUs (AMD EPYC), summing to 5.0 min.", "r²SCAN+rVV10 single point with band energies, 2 runs (64 atoms, 16 k-points): 28 s (bands at 37 k-points) and 45 s (bands at 81 k-points) on 16 vCPUs (AMD EPYC).", "Together these used 1.9 vCPU-hours."]}}